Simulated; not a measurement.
{"formula": "UVSe3", "space_group": "Pnma", "property": "orbital make-up of the electronic states", "method": {"name": "r²SCAN, with Löwdin's projections of the states", "program": "our DFT code", "known_error": "In our tests on 61 crystals, our DFT code and VASP agreed within 0.05 eV on a centre and 1 point on a share nine times in ten, but another choice of orbitals often changes a share by 10 to 60% of itself, and typically moves a centre by 0.1 eV, or by 0.3 for an early metal's d and 0.7 for a metal's p."}, "notes": ["Our DFT code projects the states on free atoms' orbitals, made orthogonal by Löwdin's method, and our own script averages over energy, so counts and shares are approximate.", "A shell's centre is the mean energy of the middle 80% of its filled states, over all its element's atoms, and its marks are the means around their 10% and 90% points. Its count includes its share of the bonds, so a formally empty shell has one too.", "In reality the 5f states of U are much changed by spin–orbit coupling and by correlation, which are left out, so their figures are only a rough guide.", "The shares of the highest filled and the lowest empty state are means over any states that are degenerate with them. Those within 0.3 eV can differ, since a flatter band nearby can outweigh that state.", "The rest of the states lies in shells that aren't named, such as most elements' outer s, or in no orbital, as between the atoms. Most metals' empty p shells aren't projected on, so their neighbours' counts and shares take in part of that weight.", "The d shell of U is wide enough to take in part of the neighbours' states, so its weight in the filled states can be too high.", "These states are calculated without spin–orbit coupling, which would split Se 4p.", "The remaining notes are on the crystal's structure and ground state.", "A partly filled 5f shell has several states in r²SCAN, and a calculation can end in one that is up to 0.1 eV per atom above the lowest, with another gap and another ranking of the magnetic orders.", "The ground state's moments on uranium are the spins alone, without the orbital moments that spin–orbit coupling brings. The real moments on uranium, and their order, may be quite different, or they may vanish.", "r²SCAN puts the filled 5f levels of uranium too high and the empty ones too low, so the real gap may be much wider than r²SCAN's.", "r²SCAN can choose the wrong magnetic order, or give one to a crystal that really has none."], "caution": "The crystal's structure or ground state is in some doubt; see the notes after the results.", "structure": {"cell": {"a": 7.319, "b": 9.52, "c": 6.495}, "sites": [["U", "4c", 0.1188, 0.25, 0.4462], ["V", "4a", 0, 0, 0], ["Se", "4c", 0.4622, 0.25, 0.6447], ["Se", "8d", 0.1805, 0.5622, 0.6642]], "relaxed_in": "r²SCAN", "starting_structure": "a calculated one from the Materials Project"}, "values": {"filled_shells": {"U 6d": {"electrons_per_atom": 2.3, "centre_eV": null, "lower_mark_eV": null, "upper_mark_eV": -1.9}, "U 5f": {"electrons_per_atom": 3.0, "centre_eV": -0.92, "lower_mark_eV": -2.8, "upper_mark_eV": -0.4}, "V 3d": {"electrons_per_atom": 3.8, "centre_eV": -1.51, "lower_mark_eV": -4.1, "upper_mark_eV": -0.3}, "Se 4p": {"electrons_per_atom": 4.5, "centre_eV": -3.3, "lower_mark_eV": -5.0, "upper_mark_eV": -1.7}}, "shares_within_0.3_eV_of_the_valence_band_top_percent": {"V 3d": 51, "U 5f": 26, "Se 4p": 17, "U 6d": 3, "the rest": 2}, "shares_within_0.3_eV_of_the_conduction_band_bottom_percent": {"U 5f": 80, "V 3d": 8, "Se 4p": 7, "U 6d": 4, "the rest": 2}, "shares_of_the_highest_filled_state_percent": {"U 5f": 38, "Se 4p": 33, "V 3d": 25, "U 6d": 2, "the rest": 2}, "shares_of_the_lowest_empty_state_percent": {"U 5f": 91, "Se 4p": 7, "the rest": 2}, "other_spins_edge_below_the_valence_band_top_eV": 0.53, "other_spins_edge_above_the_conduction_band_bottom_eV": 0.86, "top_and_bottom_have_opposite_spins": false}, "ground_state": {"method": "r²SCAN", "program": "our DFT code", "energy_above_hull_meV_per_atom": 0, "magnetic_order": "ferromagnetic"}, "notes_on_the_results": {"notes": ["Part of U 6d lies far down, among the s bands, which pull its lower mark down to −13.2 eV, and can pull its centre too, which comes out at −4.94 eV, so neither is given as a value.", "Energies are from the valence-band top, and states are counted down to −12 eV, or −17 for U 6d, V 3d and Se 4p. A shell may have gaps between its marks, so its centre is a mean and needn't be a level. Weight in a distant band can pull a mark far out, and the centre too.", "The remaining notes are on the crystal's structure and ground state.", "The ground state's band edges weren't searched for again with spin–orbit coupling, so its gap with that may be too wide."]}, "run_times": {"this_property": ["Our DFT code, r²SCAN single point with density of states (20 atoms, 60 k-points, 432-point k-mesh for the density of states, spin-polarised): 2.5 min on 16 vCPUs (AMD EPYC)."]}}